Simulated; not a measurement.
{"formula": "Ca3AlSb3", "space_group": "Cmce", "property": "Bader charges", "method": {"name": "r²SCAN+rVV10, with Bader's analysis of the density", "program": "our DFT code", "known_error": "In our tests on over 100 crystals, our DFT code's and VASP's mean charges of an element differed by 0.01 e in the median, and by about 0.3 e at most, in perchlorates, where our DFT code's match a calculation with all the electrons."}, "notes": ["A Bader charge is not an oxidation state: in a salt it's usually smaller, and in an alloy it also counts how the atoms share the space.", "Our own script averages the atoms' charges, and gives any maximum of the density on a bond between two like atoms of a non-metal or metalloid to those atoms.", "The values leave out spin–orbit coupling.", "The remaining notes are on the crystal's structure and ground state.", "Without spin–orbit coupling, a narrow gap in r²SCAN+rVV10 of a compound of Sb, Te, Hg or Tl can be too wide as well as too narrow.", "With spin–orbit coupling a gap in r²SCAN+rVV10 is usually too narrow, so it needn't be nearer the real one than the gap without."], "caution": "The crystal's structure or ground state is in some doubt; see the notes after the results.", "values": {"mean_charges_e": {"Ca": 1.43, "Al": 1.62, "Sb": -1.97}, "mean_basin_volumes_Å3": {"Ca": 15.7, "Al": 9.5, "Sb": 51.5}}, "structure": {"cell": {"a": 19.659, "b": 6.63, "c": 12.959}, "sites": [["Ca", "8f", 0, 0.1926, 0.1452], ["Ca", "16g", 0.1772, 0.2002, 0.8707], ["Al", "8d", 0.413, 0, 0], ["Sb", "8f", 0, 0.2222, 0.3875], ["Sb", "16g", 0.162, 0.2225, 0.6253]], "relaxed_in": "r²SCAN+rVV10", "starting_structure": "a calculated one from the Alexandria database"}, "ground_state": {"method": "r²SCAN+rVV10", "program": "our DFT code", "energy_above_hull_meV_per_atom": 26, "magnetic_order": "none"}, "notes_on_the_results": {"notes": ["The remaining notes are on the crystal's structure and ground state.", "The crystal lies 26 meV per atom above another structure of this formula, one from the Materials Project in space group Pnma.", "The ground state's band edges weren't searched for again with spin–orbit coupling, so its gap with that may be too wide."]}, "run_times": {"this_property": ["Our DFT code, r²SCAN+rVV10 single point with Bader charges (28 atoms, 48 k-points): 21 s on 16 vCPUs (AMD EPYC)."]}}